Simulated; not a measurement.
{"series": "Core levels after adsorption of BCl3 on hydroxylated amorphous oxides", "what_changes": "the oxide", "about": "These values are gathered from the members' own records, and the series may have further members that aren't given here. A pair of members is compared in the methods that have both. The methods disagree on it if two put it in opposite orders, each by more than any stated margin, and it's otherwise too close to tell if one is within that margin. Signs are counted likewise. A percentage is null where the mean size is within the margin. Agreement between methods doesn't show that they're right.", "quantities": [{"quantity": "B 1s binding energy from the clean face's vacuum level, in eV", "methods_and_checks": ["Plane-wave PAW DFT in VASP 6.6.1, as the difference of total energies with and without a core hole, corrected on a surface for the hole's periodic images. Each functional takes the same structure, which r²SCAN+rVV10 in our DFT code relaxed, mostly from a learned potential's proposal. Each element's binding energies are tied to one measured line, so the functionals' agreement on their size shows little, and it's their changes between members that test them. The runs have a frozen core, and on our test molecules r²SCAN's 2p shifts of Al, Si, P and S were on average 6 to 7% larger than all-electron PySCF's, by up to 0.6 eV, and some metals' were off by as large a share or more. A small shift whose initial- and final-state parts nearly cancel can be off by a larger one. A member with unlike atoms of an element gives the sort that its note names. Unless the quantity names an element, that atom can be of another element from one member to the next, as the one that binds comes first. Outside metals each face has its own zero, its vacuum level, so a change of binding energy between faces includes that of their potentials, and spectra wouldn't show it as it stands. Members can differ in their site and coverage, and their own records have the known errors."], "members": [{"member": "amorphous Al₂O₃ with 7.2 OH per nm²", "note": "1s of B in BCl3, bonded to 3 Cl, and to O of the surface; its sort is unchecked against measurements", "r²SCAN": 198.09, "HSE06": 198.0, "PBEsol": 198.06}, {"member": "amorphous SiO₂ with 4.1 OH per nm²", "note": "1s of B in BCl3, bonded to 3 Cl, and to O of the surface; its sort is unchecked against measurements", "r²SCAN": 199.11, "HSE06": 199.04, "PBEsol": 199.12}, {"member": "amorphous InGaZnO₄ with 6.9 OH per nm²", "note": "1s of B in BCl3, bonded to 3 Cl, and to O of the surface; its sort is unchecked against measurements", "r²SCAN": 197.5, "HSE06": 197.51, "PBEsol": 197.45}, {"member": "amorphous HfO₂ with 6.7 OH per nm²", "note": "1s of B in BCl3, bonded to 3 Cl, and to O of the surface; its sort is unchecked against measurements", "r²SCAN": 197.41, "HSE06": 197.38, "PBEsol": 197.39}], "agreement": {"margin": 0.1, "all methods": {"on_each_member's_sign": {"agree": 4, "disagree": 0}, "on_each_pair's_order": {"agree": 5, "disagree": 0, "too_close_to_tell": 1}}, "HSE06 against r²SCAN": {"on_each_member's_sign": {"agree": 4, "disagree": 0}, "on_each_pair's_order": {"agree": 5, "disagree": 0, "too_close_to_tell": 1}, "mean_difference": -0.045, "mean_absolute_difference_as_percent_of_the_mean_size": 0.0, "mean_absolute_difference_in_changes_between_members_as_percent_of_their_mean_size": 6.0}, "PBEsol against r²SCAN": {"on_each_member's_sign": {"agree": 4, "disagree": 0}, "on_each_pair's_order": {"agree": 5, "disagree": 0, "too_close_to_tell": 1}, "mean_difference": -0.0225, "mean_absolute_difference_as_percent_of_the_mean_size": 0.0, "mean_absolute_difference_in_changes_between_members_as_percent_of_their_mean_size": 3.3}}}, {"quantity": "shift from free BCl3's B bonded to 3 Cl, in eV", "methods_and_checks": ["Plane-wave PAW DFT in VASP 6.6.1, as the difference of total energies with and without a core hole, corrected on a surface for the hole's periodic images. Each functional takes the same structure, which r²SCAN+rVV10 in our DFT code relaxed, mostly from a learned potential's proposal. Each element's binding energies are tied to one measured line, so the functionals' agreement on their size shows little, and it's their changes between members that test them. The runs have a frozen core, and on our test molecules r²SCAN's 2p shifts of Al, Si, P and S were on average 6 to 7% larger than all-electron PySCF's, by up to 0.6 eV, and some metals' were off by as large a share or more. A small shift whose initial- and final-state parts nearly cancel can be off by a larger one. A member with unlike atoms of an element gives the sort that its note names. Unless the quantity names an element, that atom can be of another element from one member to the next, as the one that binds comes first. Outside metals each face has its own zero, its vacuum level, so a change of binding energy between faces includes that of their potentials, and spectra wouldn't show it as it stands. Members can differ in their site and coverage, and their own records have the known errors."], "members": [{"member": "amorphous Al₂O₃ with 7.2 OH per nm²", "note": "1s of B in BCl3, bonded to 3 Cl, and to O of the surface; counted from free BCl3's B bonded to 3 Cl; its sort is unchecked against measurements", "r²SCAN": -1.89, "HSE06": -1.98, "PBEsol": -1.92}, {"member": "amorphous SiO₂ with 4.1 OH per nm²", "note": "1s of B in BCl3, bonded to 3 Cl, and to O of the surface; counted from free BCl3's B bonded to 3 Cl; its sort is unchecked against measurements", "r²SCAN": -0.87, "HSE06": -0.94, "PBEsol": -0.86}, {"member": "amorphous InGaZnO₄ with 6.9 OH per nm²", "note": "1s of B in BCl3, bonded to 3 Cl, and to O of the surface; counted from free BCl3's B bonded to 3 Cl; its sort is unchecked against measurements", "r²SCAN": -2.48, "HSE06": -2.47, "PBEsol": -2.53}, {"member": "amorphous HfO₂ with 6.7 OH per nm²", "note": "1s of B in BCl3, bonded to 3 Cl, and to O of the surface; counted from free BCl3's B bonded to 3 Cl; its sort is unchecked against measurements", "r²SCAN": -2.57, "HSE06": -2.6, "PBEsol": -2.59}], "agreement": {"margin": 0.1, "all methods": {"on_each_member's_sign": {"agree": 4, "disagree": 0}, "on_each_pair's_order": {"agree": 5, "disagree": 0, "too_close_to_tell": 1}}, "HSE06 against r²SCAN": {"on_each_member's_sign": {"agree": 4, "disagree": 0}, "on_each_pair's_order": {"agree": 5, "disagree": 0, "too_close_to_tell": 1}, "mean_difference": -0.045, "mean_absolute_difference_as_percent_of_the_mean_size": 2.6, "mean_absolute_difference_in_changes_between_members_as_percent_of_their_mean_size": 6.0}, "PBEsol against r²SCAN": {"on_each_member's_sign": {"agree": 4, "disagree": 0}, "on_each_pair's_order": {"agree": 5, "disagree": 0, "too_close_to_tell": 1}, "mean_difference": -0.0225, "mean_absolute_difference_as_percent_of_the_mean_size": 1.4, "mean_absolute_difference_in_changes_between_members_as_percent_of_their_mean_size": 3.3}}}, {"quantity": "Cl 2p3/2 binding energy from the clean face's vacuum level, in eV", "methods_and_checks": ["Plane-wave PAW DFT in VASP 6.6.1, as the difference of total energies with and without a core hole, corrected on a surface for the hole's periodic images. Each functional takes the same structure, which r²SCAN+rVV10 in our DFT code relaxed, mostly from a learned potential's proposal. Each element's binding energies are tied to one measured line, so the functionals' agreement on their size shows little, and it's their changes between members that test them. The runs have a frozen core, and on our test molecules r²SCAN's 2p shifts of Al, Si, P and S were on average 6 to 7% larger than all-electron PySCF's, by up to 0.6 eV, and some metals' were off by as large a share or more. A small shift whose initial- and final-state parts nearly cancel can be off by a larger one. A member with unlike atoms of an element gives the sort that its note names. Unless the quantity names an element, that atom can be of another element from one member to the next, as the one that binds comes first. Outside metals each face has its own zero, its vacuum level, so a change of binding energy between faces includes that of their potentials, and spectra wouldn't show it as it stands. Members can differ in their site and coverage, and their own records have the known errors."], "members": [{"member": "amorphous Al₂O₃ with 7.2 OH per nm²", "note": "2p3/2 of Cl in BCl3, bonded to B; its sort is unchecked against measurements", "r²SCAN": 204.19, "HSE06": 204.18, "PBEsol": 204.18}, {"member": "amorphous SiO₂ with 4.1 OH per nm²", "note": "2p3/2 of Cl in BCl3, bonded to B; its sort is unchecked against measurements", "r²SCAN": 205.13, "HSE06": 205.14, "PBEsol": 205.15}, {"member": "amorphous InGaZnO₄ with 6.9 OH per nm²", "note": "2p3/2 of Cl in BCl3, bonded to B, and to Zn of the surface; its sort is unchecked against measurements", "r²SCAN": 204.0, "HSE06": 204.04, "PBEsol": 203.94}, {"member": "amorphous HfO₂ with 6.7 OH per nm²", "note": "2p3/2 of Cl in BCl3, bonded to B, and to Hf of the surface; its sort is unchecked against measurements", "r²SCAN": 203.57, "HSE06": 203.59, "PBEsol": 203.55}], "agreement": {"margin": 0.1, "all methods": {"on_each_member's_sign": {"agree": 4, "disagree": 0}, "on_each_pair's_order": {"agree": 6, "disagree": 0}}, "HSE06 against r²SCAN": {"on_each_member's_sign": {"agree": 4, "disagree": 0}, "on_each_pair's_order": {"agree": 6, "disagree": 0}, "mean_difference": 0.015, "mean_absolute_difference_as_percent_of_the_mean_size": 0.0, "mean_absolute_difference_in_changes_between_members_as_percent_of_their_mean_size": 3.3}, "PBEsol against r²SCAN": {"on_each_member's_sign": {"agree": 4, "disagree": 0}, "on_each_pair's_order": {"agree": 6, "disagree": 0}, "mean_difference": -0.0175, "mean_absolute_difference_as_percent_of_the_mean_size": 0.0, "mean_absolute_difference_in_changes_between_members_as_percent_of_their_mean_size": 5.1}}}, {"quantity": "shift from free BCl3's Cl bonded to B, in eV", "methods_and_checks": ["Plane-wave PAW DFT in VASP 6.6.1, as the difference of total energies with and without a core hole, corrected on a surface for the hole's periodic images. Each functional takes the same structure, which r²SCAN+rVV10 in our DFT code relaxed, mostly from a learned potential's proposal. Each element's binding energies are tied to one measured line, so the functionals' agreement on their size shows little, and it's their changes between members that test them. The runs have a frozen core, and on our test molecules r²SCAN's 2p shifts of Al, Si, P and S were on average 6 to 7% larger than all-electron PySCF's, by up to 0.6 eV, and some metals' were off by as large a share or more. A small shift whose initial- and final-state parts nearly cancel can be off by a larger one. A member with unlike atoms of an element gives the sort that its note names. Unless the quantity names an element, that atom can be of another element from one member to the next, as the one that binds comes first. Outside metals each face has its own zero, its vacuum level, so a change of binding energy between faces includes that of their potentials, and spectra wouldn't show it as it stands. Members can differ in their site and coverage, and their own records have the known errors."], "members": [{"member": "amorphous Al₂O₃ with 7.2 OH per nm²", "note": "2p3/2 of Cl in BCl3, bonded to B; counted from free BCl3's Cl bonded to B; its sort is unchecked against measurements", "r²SCAN": -2.68, "HSE06": -2.71, "PBEsol": -2.69}, {"member": "amorphous SiO₂ with 4.1 OH per nm²", "note": "2p3/2 of Cl in BCl3, bonded to B; counted from free BCl3's Cl bonded to B; its sort is unchecked against measurements", "r²SCAN": -1.74, "HSE06": -1.76, "PBEsol": -1.71}, {"member": "amorphous InGaZnO₄ with 6.9 OH per nm²", "note": "2p3/2 of Cl in BCl3, bonded to B, and to Zn of the surface; counted from free BCl3's Cl bonded to B; its sort is unchecked against measurements", "r²SCAN": -2.88, "HSE06": -2.86, "PBEsol": -2.92}, {"member": "amorphous HfO₂ with 6.7 OH per nm²", "note": "2p3/2 of Cl in BCl3, bonded to B, and to Hf of the surface; counted from free BCl3's Cl bonded to B; its sort is unchecked against measurements", "r²SCAN": -3.31, "HSE06": -3.3, "PBEsol": -3.32}], "agreement": {"margin": 0.1, "all methods": {"on_each_member's_sign": {"agree": 4, "disagree": 0}, "on_each_pair's_order": {"agree": 6, "disagree": 0}}, "HSE06 against r²SCAN": {"on_each_member's_sign": {"agree": 4, "disagree": 0}, "on_each_pair's_order": {"agree": 6, "disagree": 0}, "mean_difference": -0.005, "mean_absolute_difference_as_percent_of_the_mean_size": 0.8, "mean_absolute_difference_in_changes_between_members_as_percent_of_their_mean_size": 3.7}, "PBEsol against r²SCAN": {"on_each_member's_sign": {"agree": 4, "disagree": 0}, "on_each_pair's_order": {"agree": 6, "disagree": 0}, "mean_difference": -0.0075, "mean_absolute_difference_as_percent_of_the_mean_size": 0.8, "mean_absolute_difference_in_changes_between_members_as_percent_of_their_mean_size": 4.3}}}, {"quantity": "shift from the substrate's own line, of a surface atom that the species has changed, in eV", "methods_and_checks": ["Plane-wave PAW DFT in VASP 6.6.1, as the difference of total energies with and without a core hole, corrected on a surface for the hole's periodic images. Each functional takes the same structure, which r²SCAN+rVV10 in our DFT code relaxed, mostly from a learned potential's proposal. Each element's binding energies are tied to one measured line, so the functionals' agreement on their size shows little, and it's their changes between members that test them. The runs have a frozen core, and on our test molecules r²SCAN's 2p shifts of Al, Si, P and S were on average 6 to 7% larger than all-electron PySCF's, by up to 0.6 eV, and some metals' were off by as large a share or more. A small shift whose initial- and final-state parts nearly cancel can be off by a larger one. A member with unlike atoms of an element gives the sort that its note names. Unless the quantity names an element, that atom can be of another element from one member to the next, as the one that binds comes first. Outside metals each face has its own zero, its vacuum level, so a change of binding energy between faces includes that of their potentials, and spectra wouldn't show it as it stands. Members can differ in their site and coverage, and their own records have the known errors."], "members": [{"member": "amorphous Al₂O₃ with 7.2 OH per nm²", "note": "1s of surface O bonded to H and Al, and to B of the species; its sort is unchecked against measurements", "r²SCAN": 2.81, "HSE06": 2.83, "PBEsol": 2.71}, {"member": "amorphous SiO₂ with 4.1 OH per nm²", "note": "1s of surface O bonded to H and Si, and to B of the species; its sort is unchecked against measurements", "r²SCAN": 1.48, "HSE06": 1.52, "PBEsol": 1.49}, {"member": "amorphous InGaZnO₄ with 6.9 OH per nm²", "note": "2p3/2 of surface Zn bonded to 3 O, and to Cl of the species; its sort is unchecked against measurements", "r²SCAN": 0.49, "HSE06": 0.5, "PBEsol": 0.46}, {"member": "amorphous HfO₂ with 6.7 OH per nm²", "note": "4f7/2 of surface Hf bonded to 6 O, and to Cl of the species; its sort is unchecked against measurements", "r²SCAN": 0.37, "HSE06": 0.39, "PBEsol": 0.34}], "agreement": {"margin": 0.1, "all methods": {"on_each_member's_sign": {"agree": 4, "disagree": 0}, "on_each_pair's_order": {"agree": 6, "disagree": 0}}, "HSE06 against r²SCAN": {"on_each_member's_sign": {"agree": 4, "disagree": 0}, "on_each_pair's_order": {"agree": 6, "disagree": 0}, "mean_difference": 0.0225, "mean_absolute_difference_as_percent_of_the_mean_size": 1.7, "mean_absolute_difference_in_changes_between_members_as_percent_of_their_mean_size": 1.1}, "PBEsol against r²SCAN": {"on_each_member's_sign": {"agree": 4, "disagree": 0}, "on_each_pair's_order": {"agree": 6, "disagree": 0}, "mean_difference": -0.0375, "mean_absolute_difference_as_percent_of_the_mean_size": 3.3, "mean_absolute_difference_in_changes_between_members_as_percent_of_their_mean_size": 4.0}}}]}